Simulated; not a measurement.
{"material": "amorphous SiO₂/largely crystalline HfO₂ with an oxide layer of 75% Sc and 25% In", "family": "dipole layers between amorphous silica and largely crystalline hafnia", "design": {"dopant": "Sc", "codopant": "In", "share": 25}, "added_cations_1e14_per_cm2": {"In": 1.81, "Sc": 5.44}, "method": "Learned potentials made this structure. NEP89 quenched the two films, and PET-MAD relaxed them, and then, with every mass set to 25 u, melted the middle of the stack at 5000 K, held it at 3200 K for 4.5 ps, cooled it to 1400 K in 9 ps and then to 100 K, and relaxed it. r²SCAN at 500 eV (PAW, Γ point, dipole correction) then relaxed it for up to 12 steps, towards 0.12 eV/Å. Atoms tagged 0 stayed where the potentials put them, and those tagged 2 moved as one body. The undoped stacks' and crystalline oxides' values were calculated beforehand in the DFT code, with the same PAW files. A threshold shift is the vacuum step of a blank, which is the same stack with a layer of HfO₂, less this stack's.", "check_against_measurements": "This method missed its check: for six elements, differences between mean shifts were 0.32 V off, where 0.25 was allowed and predicting no change gives 0.44. That supports a large change's direction, and not its size. The other quantities are unchecked. No measured shift was compared for In. Measured with Sc alone, in other stacks: −0.05 V for a whole film of its oxide, with fixed charge taken out (Adachi et al., ECS Transactions 11(4), 157, 2007).", "limits": "There is no silicon channel, gate metal or fixed charge, and the layer was put at the interface by hand. The potentials have no explicit long-range electrostatics. PET-MAD's energies favour large dipoles more than r²SCAN's do, so it probably exaggerates differences between layers. The slab's free faces can set its gap. The melt's height is fixed by an assumed volume for each oxide, which the added thickness mostly repeats.", "note": "This is one small glass. Its step scatters from glass to glass by 0.6 to 1.2 V, depending on the layer, so only the mean of many is a prediction. A state's shares are as the DFT code divides it among the atoms, and another division would give other shares.", "zero_of_the_shifts": "The blank only adds HfO₂ to HfO₂, which should shift nothing, yet its vacuum step lies 0.26 ± 0.05 V from that of the stack with no layer, for an unknown cause. So the zero of these shifts is unsure by about that much, and those from the blank were mostly more negative than the measured ones. This layer's mean shift is negative from the blank and positive from the stack with no layer, so the calculation doesn't show which way it moves a threshold.", "threshold_shift_of_all_cells_V": {"mean": -0.006, "standard_error": 0.071, "cells": 124, "mean_from_the_stack_with_no_layer": 0.261}, "r2SCAN": {"vacuum_step_hafnia_less_silica_eV": -0.357, "slab_gap_eV": 4.045, "highest_filled_state_shares": {"O": 0.95, "Si": 0.0, "Hf": 0.04, "Sc": 0.0, "In": 0.01}, "lowest_empty_state_shares": {"O": 0.44, "Si": 0.05, "Hf": 0.05, "Sc": 0.34, "In": 0.13}, "threshold_shift_V": -0.41, "largest_force_left_eV_per_angstrom": 0.104, "dopants": {"In": {"effective_coordination_number": 4.56, "oxygen_bond_angstrom": 2.102, "share_of_its_oxygens_on_Si": 0.2, "share_of_its_oxygens_on_Hf": 0.7}, "Sc": {"effective_coordination_number": 4.3, "oxygen_bond_angstrom": 2.037, "share_of_its_oxygens_on_Si": 0.29, "share_of_its_oxygens_on_Hf": 0.67}}, "Si_O_Si_bridges": 41, "oxygens_on_one_Si": 14, "O_O_bonds": 0}, "structure_from_the_learned_potentials": {"cell_angstrom": [10.5, 10.5, 29.0], "elements": "O Si Si O O Si Si O O Si O O O O O O Si Si O O O O O Si O O O O O Si O O Si Si Si O O O O O Si O Si O O Si O Si O O O O O O Si Si Si O Si O Si O O O O O Si Si Si O O O O O Hf O O O O O Hf O Hf O Hf O O O O Hf O O O O O Hf O Hf Hf O Hf O O Hf Hf O O O O Hf O O Hf O O Hf Hf O Hf Hf O Hf Hf O O O Hf O O O O Hf O Hf O O Hf Hf O O O O O O O Sc Sc O Sc O O O O O O O In Sc O Sc O O Sc In", "tags": "10001001011011011111001100001111101001110010110010011001110010110010011122221221212122121122222112222121121211221221121211111121211221122211111111111111111111111111", "positions_angstrom": [[3.377, 5.521, 15.237], [0.858, 0.258, 6.659], [0.683, 7.931, 6.311], [0.767, 7.976, 7.942], [8.305, 2.838, 13.145], [5.648, 7.048, 6.566], [1.409, 3.101, 6.724], [4.928, 5.866, 13.091], [6.904, 7.275, 5.514], [4.658, 9.832, 12.682], [1.751, 1.693, 10.666], [8.52, 2.298, 8.187], [6.179, 5.391, 15.485], [6.13, 10.489, 12.19], [2.857, 6.079, 8.031], [3.569, 0.152, 11.837], [4.378, 4.852, 19.121], [8.832, 3.952, 12.143], [8.427, 7.71, 11.368], [2.11, 9.374, 10.144], [10.346, 3.455, 6.466], [1.143, 9.414, 5.777], [4.492, 10.052, 14.229], [9.444, 8.963, 11.303], [4.306, 6.373, 5.91], [8.108, 4.556, 6.965], [7.948, 8.412, 7.598], [8.141, 2.042, 5.714], [8.449, 10.296, 11.479], [7.874, 2.759, 9.602], [0.834, 6.564, 14.106], [1.258, 5.519, 10.22], [4.807, 6.762, 11.752], [8.178, 8.204, 5.978], [6.975, 0.054, 10.784], [1.36, 10.481, 8.182], [1.685, 6.778, 5.784], [3.632, 1.213, 9.352], [6.502, 9.512, 9.642], [1.802, 8.975, 15.298], [8.206, 0.493, 6.267], [6.148, 6.028, 7.714], [10.362, 5.26, 14.439], [6.993, 0.261, 7.362], [2.327, 4.02, 12.897], [2.737, 0.36, 10.493], [1.627, 2.932, 8.311], [8.802, 3.104, 6.79], [10.0, 9.184, 9.804], [5.395, 8.51, 7.295], [6.852, 3.969, 9.216], [7.834, 5.2, 11.885], [3.492, 6.303, 10.867], [9.749, 0.4, 6.782], [2.838, 5.842, 6.437], [2.618, 2.528, 9.513], [7.668, 6.404, 10.829], [6.076, 6.674, 10.769], [6.639, 9.308, 8.031], [1.596, 1.596, 6.091], [4.856, 5.196, 14.588], [2.412, 4.269, 6.152], [4.609, 8.292, 12.206], [6.998, 1.562, 10.25], [9.667, 7.594, 5.788], [8.064, 9.692, 5.272], [2.734, 5.474, 9.583], [0.899, 9.18, 9.032], [7.376, 5.182, 8.282], [8.23, 6.086, 9.331], [10.17, 4.697, 12.816], [3.371, 3.957, 9.75], [4.599, 6.585, 21.916], [4.269, 8.334, 23.727], [3.121, 10.085, 23.301], [7.078, 4.835, 23.681], [5.835, 4.866, 19.852], [9.522, 8.338, 23.724], [7.121, 10.088, 21.721], [0.763, 10.082, 18.08], [0.457, 1.335, 22.195], [9.12, 10.315, 14.46], [5.714, 4.834, 22.202], [8.603, 8.326, 19.651], [3.124, 3.084, 23.299], [1.826, 4.84, 23.677], [0.743, 4.207, 15.282], [7.127, 6.579, 21.719], [8.86, 2.944, 17.961], [7.416, 10.068, 19.6], [4.597, 3.085, 21.908], [4.595, 10.088, 21.916], [9.848, 6.588, 21.911], [1.824, 1.335, 23.667], [9.521, 4.84, 23.728], [2.118, 10.108, 19.556], [1.24, 6.99, 17.748], [8.377, 6.585, 23.304], [5.712, 1.337, 22.206], [9.519, 1.331, 23.723], [8.375, 3.086, 23.309], [6.051, 10.063, 18.058], [1.871, 3.089, 21.715], [2.133, 3.074, 19.653], [7.649, 6.728, 16.176], [7.127, 3.086, 21.723], [0.964, 3.021, 18.073], [9.847, 3.089, 21.919], [3.987, 8.24, 16.418], [10.062, 8.393, 18.166], [9.841, 10.085, 21.906], [7.08, 8.335, 23.673], [2.518, 3.388, 14.712], [1.871, 10.082, 21.714], [1.876, 6.585, 21.714], [7.475, 2.966, 19.506], [7.49, 6.601, 19.586], [4.266, 1.34, 23.727], [4.825, 8.329, 18.236], [3.123, 6.584, 23.302], [6.304, 2.702, 17.856], [4.768, 1.36, 18.395], [2.132, 6.658, 19.617], [3.466, 10.24, 17.893], [8.365, 4.776, 19.833], [9.412, 8.237, 16.199], [0.462, 4.839, 22.2], [6.46, 7.012, 17.881], [1.828, 8.337, 23.671], [8.954, 5.626, 15.054], [3.309, 8.378, 19.642], [8.375, 10.084, 23.303], [7.078, 1.339, 23.682], [3.259, 10.381, 15.751], [6.044, 8.312, 20.077], [4.268, 4.831, 23.722], [0.461, 8.339, 22.196], [5.71, 8.336, 22.203], [0.77, 4.971, 19.971], [6.011, 1.317, 20.064], [8.549, 1.275, 19.88], [0.778, 1.336, 20.092], [8.735, 10.167, 17.899], [7.039, 1.147, 15.185], [3.909, 3.443, 18.417], [1.552, 5.588, 12.176], [6.017, 2.664, 15.87], [3.93, 6.227, 18.35], [2.421, 7.156, 16.039], [6.917, 8.348, 15.45], [4.671, 3.551, 14.533], [0.771, 8.278, 20.02], [3.257, 1.354, 19.785], [9.014, 3.255, 10.659], [2.259, 1.469, 15.007], [3.207, 4.875, 20.253], [10.482, 8.73, 14.418], [10.047, 1.354, 18.451], [0.092, 8.819, 12.371], [7.932, 0.952, 13.466], [4.546, 1.472, 16.368], [8.958, 6.414, 17.932], [7.857, 9.923, 16.064], [10.005, 4.624, 18.324]]}, "structure_after_r2SCAN": {"cell_angstrom": [10.5, 10.5, 29.0], "elements": "O Si Si O O Si Si O O Si O O O O O O Si Si O O O O O Si O O O O O Si O O Si Si Si O O O O O Si O Si O O Si O Si O O O O O O Si Si Si O Si O Si O O O O O Si Si Si O O O O O Hf O O O O O Hf O Hf O Hf O O O O Hf O O O O O Hf O Hf Hf O Hf O O Hf Hf O O O O Hf O O Hf O O Hf Hf O Hf Hf O Hf Hf O O O Hf O O O O Hf O Hf O O Hf Hf O O O O O O O Sc Sc O Sc O O O O O O O In Sc O Sc O O Sc In", "tags": "10001001011011011111001100001111101001110010110010011001110010110010011122221221212122121122222112222121121211221221121211111121211221122211111111111111111111111111", "positions_angstrom": [[3.387, 5.37, 15.083], [0.858, 0.258, 6.659], [0.683, 7.931, 6.311], [0.767, 7.976, 7.942], [8.112, 2.869, 13.144], [5.648, 7.048, 6.566], [1.409, 3.101, 6.724], [4.929, 5.841, 12.966], [6.904, 7.275, 5.514], [4.66, 9.795, 12.611], [1.739, 1.683, 10.642], [8.52, 2.298, 8.187], [6.159, 5.147, 15.314], [6.122, 10.462, 12.141], [2.857, 6.079, 8.031], [3.571, 0.158, 11.812], [4.277, 4.801, 18.867], [8.762, 3.917, 12.148], [8.389, 7.757, 11.315], [2.097, 9.364, 10.146], [10.346, 3.455, 6.466], [1.143, 9.414, 5.777], [4.502, 9.972, 14.158], [9.428, 8.989, 11.254], [4.306, 6.373, 5.91], [8.108, 4.556, 6.965], [7.948, 8.412, 7.598], [8.141, 2.042, 5.714], [8.449, 10.332, 11.419], [7.848, 2.744, 9.594], [0.815, 6.416, 14.016], [1.261, 5.438, 10.186], [4.809, 6.751, 11.648], [8.178, 8.204, 5.978], [6.962, 0.054, 10.748], [1.36, 10.481, 8.182], [1.685, 6.778, 5.784], [3.621, 1.19, 9.329], [6.491, 9.49, 9.632], [1.754, 8.841, 15.127], [8.206, 0.493, 6.267], [6.148, 6.028, 7.714], [10.39, 5.091, 14.4], [6.993, 0.261, 7.362], [2.305, 3.834, 12.796], [2.723, 0.353, 10.48], [1.627, 2.932, 8.311], [8.802, 3.104, 6.79], [9.977, 9.214, 9.754], [5.395, 8.51, 7.295], [6.852, 3.969, 9.216], [7.88, 5.243, 11.869], [3.501, 6.292, 10.777], [9.749, 0.4, 6.782], [2.838, 5.842, 6.437], [2.625, 2.513, 9.503], [7.683, 6.419, 10.792], [6.09, 6.651, 10.682], [6.639, 9.308, 8.031], [1.596, 1.596, 6.091], [4.829, 5.055, 14.394], [2.412, 4.269, 6.152], [4.605, 8.28, 12.081], [6.941, 1.55, 10.194], [9.667, 7.594, 5.788], [8.064, 9.692, 5.272], [2.736, 5.437, 9.559], [0.899, 9.18, 9.032], [7.376, 5.182, 8.282], [8.264, 6.076, 9.306], [10.163, 4.522, 12.791], [3.403, 3.929, 9.716], [4.497, 6.525, 21.655], [4.167, 8.275, 23.466], [3.018, 10.025, 23.04], [6.976, 4.775, 23.419], [5.735, 4.833, 19.586], [9.42, 8.278, 23.463], [7.019, 10.029, 21.46], [0.707, 9.997, 17.818], [0.355, 1.275, 21.933], [9.055, 10.271, 14.396], [5.612, 4.774, 21.941], [8.504, 8.26, 19.436], [3.022, 3.025, 23.037], [1.724, 4.781, 23.416], [0.821, 4.054, 15.197], [7.024, 6.519, 21.458], [8.778, 2.871, 17.714], [7.326, 10.002, 19.343], [4.495, 3.025, 21.647], [4.493, 10.028, 21.655], [9.746, 6.529, 21.65], [1.722, 1.275, 23.406], [9.419, 4.781, 23.466], [2.034, 10.044, 19.315], [1.137, 6.887, 17.513], [8.275, 6.526, 23.043], [5.61, 1.278, 21.944], [9.417, 1.271, 23.461], [8.273, 3.026, 23.048], [6.006, 9.989, 17.728], [1.769, 3.029, 21.453], [2.047, 3.008, 19.404], [7.58, 6.587, 15.963], [7.025, 3.026, 21.462], [0.887, 2.921, 17.827], [9.745, 3.029, 21.658], [3.926, 8.148, 16.19], [9.967, 8.32, 17.964], [9.739, 10.026, 21.645], [6.978, 8.275, 23.412], [2.552, 3.143, 14.592], [1.769, 10.022, 21.453], [1.774, 6.525, 21.453], [7.399, 2.892, 19.26], [7.41, 6.517, 19.349], [4.164, 1.28, 23.466], [4.744, 8.265, 18.008], [3.021, 6.524, 23.041], [6.221, 2.634, 17.608], [4.673, 1.32, 18.138], [2.038, 6.587, 19.372], [3.429, 10.157, 17.672], [8.276, 4.694, 19.598], [9.291, 8.109, 16.007], [0.36, 4.78, 21.939], [6.391, 6.951, 17.624], [1.726, 8.277, 23.41], [8.982, 5.397, 15.041], [3.209, 8.306, 19.395], [8.273, 10.025, 23.042], [6.975, 1.28, 23.421], [3.16, 10.267, 15.575], [5.941, 8.269, 19.808], [4.166, 4.771, 23.46], [0.359, 8.279, 21.935], [5.607, 8.277, 21.941], [0.677, 4.895, 19.707], [5.921, 1.238, 19.792], [8.467, 1.202, 19.629], [0.695, 1.265, 19.829], [8.666, 10.07, 17.67], [6.88, 1.006, 15.034], [3.822, 3.39, 18.177], [1.526, 5.416, 12.152], [5.954, 2.623, 15.637], [3.826, 6.167, 18.084], [2.386, 7.008, 15.853], [6.883, 8.15, 15.109], [4.654, 3.427, 14.206], [0.674, 8.213, 19.766], [3.175, 1.294, 19.525], [8.965, 3.202, 10.679], [2.09, 1.247, 14.719], [3.122, 4.824, 20.012], [10.405, 8.678, 14.332], [9.962, 1.268, 18.194], [0.081, 8.818, 12.304], [7.912, 0.928, 13.406], [4.312, 1.563, 16.12], [8.877, 6.342, 17.75], [7.662, 9.782, 15.898], [9.934, 4.546, 18.047]]}, "run_times": ["melt and quench of 2 cells with the learned potential PET-MAD, 64 runs (164 atoms): 2,433 to 5,319 s each on 4 vCPUs (AMD EPYC, Intel Xeon).", "r²SCAN relaxation, 126 runs (164 atoms): 102 to 1,076 s each on 16 vCPUs (AMD EPYC, Intel Xeon).", "HSE06 single point, 4 runs (164 atoms): 652 to 1,494 s each on 16 vCPUs (AMD EPYC, Intel Xeon)."]}